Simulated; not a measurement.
{"series": "Core levels after adsorption of ZrCl4 on α-cristobalite SiO₂(101)", "what_changes": "how the surface is ended", "about": "These values are gathered from the members' own records, and the series may have further members that aren't given here. A pair of members is compared in the methods that have both. The methods disagree on it if two put it in opposite orders, each by more than any stated margin, and it's otherwise too close to tell if one is within that margin. Signs are counted likewise. A percentage is null where the mean size is within the margin. Agreement between methods doesn't show that they're right.", "quantities": [{"quantity": "Zr 3d5/2 binding energy from the clean face's vacuum level, in eV", "methods_and_checks": ["Plane-wave PAW DFT in VASP 6.6.1, as the difference of total energies with and without a core hole, corrected on a surface for the hole's periodic images. Each functional takes the same structure, which r²SCAN+rVV10 in our DFT code relaxed, mostly from a learned potential's proposal. Each element's binding energies are tied to one measured line, so the functionals' agreement on their size shows little, and it's their changes between members that test them. The runs have a frozen core, and on our test molecules r²SCAN's 2p shifts of Al, Si, P and S were on average 6 to 7% larger than all-electron PySCF's, by up to 0.6 eV, and some metals' were off by as large a share or more. A small shift whose initial- and final-state parts nearly cancel can be off by a larger one. A member with unlike atoms of an element gives the sort that its note names. Unless the quantity names an element, that atom can be of another element from one member to the next, as the one that binds comes first. Outside metals each face has its own zero, its vacuum level, so a change of binding energy between faces includes that of their potentials, and spectra wouldn't show it as it stands. Members can differ in their site and coverage, and their own records have the known errors."], "members": [{"member": "α-cristobalite SiO₂(101) with 4.9 F per nm²", "note": "3d5/2 of Zr in ZrCl4, bonded to 4 Cl, and to F of the surface; its sort is unchecked against measurements", "r²SCAN": 188.77, "HSE06": 188.77, "PBEsol": 188.33}, {"member": "α-cristobalite SiO₂(101) with 4.9 single silanols per nm²", "note": "3d5/2 of Zr in ZrCl4, bonded to 4 Cl, and to 2 O of the surface; its own record has a doubt; its sort is unchecked against measurements", "r²SCAN": 188.15, "HSE06": 188.18, "PBEsol": 187.7}, {"member": "α-cristobalite SiO₂(101) with 2.4 OSiMe₃ and 2.4 OH per nm²", "note": "3d5/2 of Zr in ZrCl4, bonded to 4 Cl, and to O of the surface; its sort is unchecked against measurements", "r²SCAN": 187.87, "HSE06": 187.89, "PBEsol": 187.39}], "agreement": {"margin": 0.1, "all methods": {"on_each_member's_sign": {"agree": 3, "disagree": 0}, "on_each_pair's_order": {"agree": 3, "disagree": 0}}, "HSE06 against r²SCAN": {"on_each_member's_sign": {"agree": 3, "disagree": 0}, "on_each_pair's_order": {"agree": 3, "disagree": 0}, "mean_difference": 0.0167, "mean_absolute_difference_as_percent_of_the_mean_size": 0.0, "mean_absolute_difference_in_changes_between_members_as_percent_of_their_mean_size": 3.3}, "PBEsol against r²SCAN": {"on_each_member's_sign": {"agree": 3, "disagree": 0}, "on_each_pair's_order": {"agree": 3, "disagree": 0}, "mean_difference": -0.457, "mean_absolute_difference_as_percent_of_the_mean_size": 0.2, "mean_absolute_difference_in_changes_between_members_as_percent_of_their_mean_size": 4.4}}}, {"quantity": "shift from free ZrCl4's Zr bonded to 4 Cl, in eV", "methods_and_checks": ["Plane-wave PAW DFT in VASP 6.6.1, as the difference of total energies with and without a core hole, corrected on a surface for the hole's periodic images. Each functional takes the same structure, which r²SCAN+rVV10 in our DFT code relaxed, mostly from a learned potential's proposal. Each element's binding energies are tied to one measured line, so the functionals' agreement on their size shows little, and it's their changes between members that test them. The runs have a frozen core, and on our test molecules r²SCAN's 2p shifts of Al, Si, P and S were on average 6 to 7% larger than all-electron PySCF's, by up to 0.6 eV, and some metals' were off by as large a share or more. A small shift whose initial- and final-state parts nearly cancel can be off by a larger one. A member with unlike atoms of an element gives the sort that its note names. Unless the quantity names an element, that atom can be of another element from one member to the next, as the one that binds comes first. Outside metals each face has its own zero, its vacuum level, so a change of binding energy between faces includes that of their potentials, and spectra wouldn't show it as it stands. Members can differ in their site and coverage, and their own records have the known errors."], "members": [{"member": "α-cristobalite SiO₂(101) with 4.9 F per nm²", "note": "3d5/2 of Zr in ZrCl4, bonded to 4 Cl, and to F of the surface; counted from free ZrCl4's Zr bonded to 4 Cl; its sort is unchecked against measurements", "r²SCAN": -0.58, "HSE06": -0.58, "PBEsol": -0.63}, {"member": "α-cristobalite SiO₂(101) with 4.9 single silanols per nm²", "note": "3d5/2 of Zr in ZrCl4, bonded to 4 Cl, and to 2 O of the surface; counted from free ZrCl4's Zr bonded to 4 Cl; its own record has a doubt; its sort is unchecked against measurements", "r²SCAN": -1.2, "HSE06": -1.17, "PBEsol": -1.26}, {"member": "α-cristobalite SiO₂(101) with 2.4 OSiMe₃ and 2.4 OH per nm²", "note": "3d5/2 of Zr in ZrCl4, bonded to 4 Cl, and to O of the surface; counted from free ZrCl4's Zr bonded to 4 Cl; its sort is unchecked against measurements", "r²SCAN": -1.48, "HSE06": -1.46, "PBEsol": -1.56}], "agreement": {"margin": 0.1, "all methods": {"on_each_member's_sign": {"agree": 3, "disagree": 0}, "on_each_pair's_order": {"agree": 3, "disagree": 0}}, "HSE06 against r²SCAN": {"on_each_member's_sign": {"agree": 3, "disagree": 0}, "on_each_pair's_order": {"agree": 3, "disagree": 0}, "mean_difference": 0.0167, "mean_absolute_difference_as_percent_of_the_mean_size": 1.5, "mean_absolute_difference_in_changes_between_members_as_percent_of_their_mean_size": 3.3}, "PBEsol against r²SCAN": {"on_each_member's_sign": {"agree": 3, "disagree": 0}, "on_each_pair's_order": {"agree": 3, "disagree": 0}, "mean_difference": -0.0633, "mean_absolute_difference_as_percent_of_the_mean_size": 5.8, "mean_absolute_difference_in_changes_between_members_as_percent_of_their_mean_size": 3.3}}}, {"quantity": "Cl 2p3/2 binding energy from the clean face's vacuum level, in eV", "methods_and_checks": ["Plane-wave PAW DFT in VASP 6.6.1, as the difference of total energies with and without a core hole, corrected on a surface for the hole's periodic images. Each functional takes the same structure, which r²SCAN+rVV10 in our DFT code relaxed, mostly from a learned potential's proposal. Each element's binding energies are tied to one measured line, so the functionals' agreement on their size shows little, and it's their changes between members that test them. The runs have a frozen core, and on our test molecules r²SCAN's 2p shifts of Al, Si, P and S were on average 6 to 7% larger than all-electron PySCF's, by up to 0.6 eV, and some metals' were off by as large a share or more. A small shift whose initial- and final-state parts nearly cancel can be off by a larger one. A member with unlike atoms of an element gives the sort that its note names. Unless the quantity names an element, that atom can be of another element from one member to the next, as the one that binds comes first. Outside metals each face has its own zero, its vacuum level, so a change of binding energy between faces includes that of their potentials, and spectra wouldn't show it as it stands. Members can differ in their site and coverage, and their own records have the known errors."], "members": [{"member": "α-cristobalite SiO₂(101) with 4.9 F per nm²", "note": "2p3/2 of Cl in ZrCl4, bonded to Zr; its sort is unchecked against measurements", "r²SCAN": 205.22, "HSE06": 205.24, "PBEsol": 205.21}, {"member": "α-cristobalite SiO₂(101) with 4.9 single silanols per nm²", "note": "2p3/2 of Cl in ZrCl4, bonded to Zr; its own record has a doubt; its sort is unchecked against measurements", "r²SCAN": 204.05, "HSE06": 204.06, "PBEsol": 204.07}, {"member": "α-cristobalite SiO₂(101) with 2.4 OSiMe₃ and 2.4 OH per nm²", "note": "2p3/2 of Cl in ZrCl4, bonded to Zr; its sort is unchecked against measurements", "r²SCAN": 204.04, "HSE06": 204.04, "PBEsol": 204.02}], "agreement": {"margin": 0.1, "all methods": {"on_each_member's_sign": {"agree": 3, "disagree": 0}, "on_each_pair's_order": {"agree": 2, "disagree": 0, "too_close_to_tell": 1}}, "HSE06 against r²SCAN": {"on_each_member's_sign": {"agree": 3, "disagree": 0}, "on_each_pair's_order": {"agree": 2, "disagree": 0, "too_close_to_tell": 1}, "mean_difference": 0.01, "mean_absolute_difference_as_percent_of_the_mean_size": 0.0, "mean_absolute_difference_in_changes_between_members_as_percent_of_their_mean_size": 1.7}, "PBEsol against r²SCAN": {"on_each_member's_sign": {"agree": 3, "disagree": 0}, "on_each_pair's_order": {"agree": 2, "disagree": 0, "too_close_to_tell": 1}, "mean_difference": -0.00333, "mean_absolute_difference_as_percent_of_the_mean_size": 0.0, "mean_absolute_difference_in_changes_between_members_as_percent_of_their_mean_size": 3.4}}}, {"quantity": "shift from free ZrCl4's Cl bonded to Zr, in eV", "methods_and_checks": ["Plane-wave PAW DFT in VASP 6.6.1, as the difference of total energies with and without a core hole, corrected on a surface for the hole's periodic images. Each functional takes the same structure, which r²SCAN+rVV10 in our DFT code relaxed, mostly from a learned potential's proposal. Each element's binding energies are tied to one measured line, so the functionals' agreement on their size shows little, and it's their changes between members that test them. The runs have a frozen core, and on our test molecules r²SCAN's 2p shifts of Al, Si, P and S were on average 6 to 7% larger than all-electron PySCF's, by up to 0.6 eV, and some metals' were off by as large a share or more. A small shift whose initial- and final-state parts nearly cancel can be off by a larger one. A member with unlike atoms of an element gives the sort that its note names. Unless the quantity names an element, that atom can be of another element from one member to the next, as the one that binds comes first. Outside metals each face has its own zero, its vacuum level, so a change of binding energy between faces includes that of their potentials, and spectra wouldn't show it as it stands. Members can differ in their site and coverage, and their own records have the known errors."], "members": [{"member": "α-cristobalite SiO₂(101) with 4.9 F per nm²", "note": "2p3/2 of Cl in ZrCl4, bonded to Zr; counted from free ZrCl4's Cl bonded to Zr; its sort is unchecked against measurements", "r²SCAN": -0.78, "HSE06": -0.78, "PBEsol": -0.8}, {"member": "α-cristobalite SiO₂(101) with 4.9 single silanols per nm²", "note": "2p3/2 of Cl in ZrCl4, bonded to Zr; counted from free ZrCl4's Cl bonded to Zr; its own record has a doubt; its sort is unchecked against measurements", "r²SCAN": -1.95, "HSE06": -1.96, "PBEsol": -1.94}, {"member": "α-cristobalite SiO₂(101) with 2.4 OSiMe₃ and 2.4 OH per nm²", "note": "2p3/2 of Cl in ZrCl4, bonded to Zr; counted from free ZrCl4's Cl bonded to Zr; its sort is unchecked against measurements", "r²SCAN": -1.96, "HSE06": -1.98, "PBEsol": -1.99}], "agreement": {"margin": 0.1, "all methods": {"on_each_member's_sign": {"agree": 3, "disagree": 0}, "on_each_pair's_order": {"agree": 2, "disagree": 0, "too_close_to_tell": 1}}, "HSE06 against r²SCAN": {"on_each_member's_sign": {"agree": 3, "disagree": 0}, "on_each_pair's_order": {"agree": 2, "disagree": 0, "too_close_to_tell": 1}, "mean_difference": -0.01, "mean_absolute_difference_as_percent_of_the_mean_size": 0.6, "mean_absolute_difference_in_changes_between_members_as_percent_of_their_mean_size": 1.7}, "PBEsol against r²SCAN": {"on_each_member's_sign": {"agree": 3, "disagree": 0}, "on_each_pair's_order": {"agree": 2, "disagree": 0, "too_close_to_tell": 1}, "mean_difference": -0.0133, "mean_absolute_difference_as_percent_of_the_mean_size": 1.3, "mean_absolute_difference_in_changes_between_members_as_percent_of_their_mean_size": 3.4}}}, {"quantity": "shift from the substrate's own line, of a surface atom that the species has changed, in eV", "methods_and_checks": ["Plane-wave PAW DFT in VASP 6.6.1, as the difference of total energies with and without a core hole, corrected on a surface for the hole's periodic images. Each functional takes the same structure, which r²SCAN+rVV10 in our DFT code relaxed, mostly from a learned potential's proposal. Each element's binding energies are tied to one measured line, so the functionals' agreement on their size shows little, and it's their changes between members that test them. The runs have a frozen core, and on our test molecules r²SCAN's 2p shifts of Al, Si, P and S were on average 6 to 7% larger than all-electron PySCF's, by up to 0.6 eV, and some metals' were off by as large a share or more. A small shift whose initial- and final-state parts nearly cancel can be off by a larger one. A member with unlike atoms of an element gives the sort that its note names. Unless the quantity names an element, that atom can be of another element from one member to the next, as the one that binds comes first. Outside metals each face has its own zero, its vacuum level, so a change of binding energy between faces includes that of their potentials, and spectra wouldn't show it as it stands. Members can differ in their site and coverage, and their own records have the known errors."], "members": [{"member": "α-cristobalite SiO₂(101) with 4.9 single silanols per nm²", "note": "1s of surface O bonded to H and Si, and to Zr of the species; the mean of 1 at 0.94 and 1 at 1.23 in r²SCAN; its own record has a doubt; its sort is unchecked against measurements", "r²SCAN": 1.08, "HSE06": 1.11, "PBEsol": 0.98}, {"member": "α-cristobalite SiO₂(101) with 2.4 OSiMe₃ and 2.4 OH per nm²", "note": "1s of surface O bonded to H and Si, and to Zr of the species; its sort is unchecked against measurements", "r²SCAN": 1.57, "HSE06": 1.61, "PBEsol": 1.44}], "agreement": {"margin": 0.1, "all methods": {"on_each_member's_sign": {"agree": 2, "disagree": 0}, "on_each_pair's_order": {"agree": 1, "disagree": 0}}, "HSE06 against r²SCAN": {"on_each_member's_sign": {"agree": 2, "disagree": 0}, "on_each_pair's_order": {"agree": 1, "disagree": 0}, "mean_difference": 0.035, "mean_absolute_difference_as_percent_of_the_mean_size": 2.6, "mean_absolute_difference_in_changes_between_members_as_percent_of_their_mean_size": 2.0}, "PBEsol against r²SCAN": {"on_each_member's_sign": {"agree": 2, "disagree": 0}, "on_each_pair's_order": {"agree": 1, "disagree": 0}, "mean_difference": -0.115, "mean_absolute_difference_as_percent_of_the_mean_size": 8.7, "mean_absolute_difference_in_changes_between_members_as_percent_of_their_mean_size": 6.1}}}]}